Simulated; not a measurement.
{"formula": "Mn2Al3Si3O11(OH)3", "space_group": "P2_1/m", "property": "relaxed structure and ground state", "method": {"name": "PBE+U (U = 3.9 eV on Mn)", "program": "dft", "in_general": "The crystal is relaxed with density functional theory in a plane-wave PAW code, using PBE+U, with spin. That is PBE, a GGA functional, with Dudarev's U of 2.4 eV on V, 2.8 eV on Cr, 3.9 eV on Mn, 3.5 eV on Fe, 3.32 eV on Co, 6.2 eV on Ni, 4.38 eV on Mo and 6.2 eV on W. DFT starts from a learned potential's guess (PET-MAD or PET-OMat) where that lies near the starting structure, and from the starting structure too where the guess goes far. A few collinear magnetic orders are tried wherever a moment survives, and the relaxation keeps the starting symmetry unless such an order, or an order of the orbitals, lowers it. All this is at 0 K, for perfectly ordered crystals, without zero-point energy, spin–orbit coupling or long-range dispersion forces. Each U acts on the metal's d orbitals, made orthogonal to its neighbours' orbitals. The values are those that Wang et al. use (2021, Sci. Rep. 11, 15496), but we refitted V's, Cr's and Fe's to measured enthalpies, since theirs act on other orbitals and are too strong on these. With a U the d electrons can settle in several states. So where a magnetic ion's electrons have a choice of orbitals, or a magnet has little or no gap, the DFT code searches for the lowest state within the cell. Where its orbitals have less symmetry than the crystal, the atoms are free to follow.", "caveats": ["The reference energies of O₂, F₂, Cl₂ and each metal with a U, and most values of U, were fitted to measured formation enthalpies, which may have included this crystal's.", "This is ideal sursassite. The mineral also holds some Ca, Mg and Fe."]}, "values": {"volume_Å3_per_atom": 9.45, "density_g_per_cm3": 3.53, "formation_energy_eV_per_atom": -2.674, "band_gap_eV": 3.89, "least_direct_gap_eV": 3.89, "magnetic_order": "antiferromagnetic", "net_spin_moment_μB_per_formula_unit": 0.0, "largest_atomic_spin_moment_μB": 4.29}, "structure": {"cell": {"a": 8.774, "b": 5.828, "c": 9.799, "beta": 109.44}, "sites": [["Mn", "2e", 0.2499, 0.25, 0.3267], ["Mn", "2e", 0.3334, 0.25, 0.689], ["Al", "2a", 0, 0, 0], ["Al", "2b", 0.5, 0, 0], ["Al", "2c", 0, 0, 0.5], ["H", "2e", 0.0542, 0.25, 0.7313], ["H", "2e", 0.2065, 0.25, 0.9689], ["H", "2e", 0.4513, 0.25, 0.1763], ["Si", "2e", 0.6587, 0.25, 0.4885], ["Si", "2e", 0.7067, 0.25, 0.8059], ["Si", "2e", 0.8073, 0.25, 0.1934], ["O", "2e", 0.06, 0.25, 0.6307], ["O", "2e", 0.0871, 0.25, 0.924], ["O", "2e", 0.4139, 0.25, 0.067], ["O", "2e", 0.4969, 0.25, 0.3504], ["O", "2e", 0.5698, 0.25, 0.8904], ["O", "2e", 0.5931, 0.25, 0.6315], ["O", "2e", 0.9142, 0.25, 0.0835], ["O", "2e", 0.9485, 0.25, 0.3604], ["O", "4f", 0.1858, 0.5169, 0.167], ["O", "4f", 0.227, 0.5135, 0.4993], ["O", "4f", 0.3079, 0.5229, 0.8341]], "relaxed_in": "PBE+U (U = 3.9 eV on Mn)", "starting_structure": "a measured one from the Crystallography Open Database", "before_relaxation": {"space_group": "P2_1/m", "cell": {"a": 8.709, "b": 5.794, "c": 9.779, "beta": 108.95}, "sites": [["Mn", "2e", 0.2283, 0.25, 0.3252], ["Mn", "2e", 0.33, 0.25, 0.6869], ["Al", "2a", 0, 0, 0], ["Al", "2b", 0.5, 0, 0], ["Al", "2c", 0, 0, 0.5], ["H", "2e", 0.06, 0.25, 0.731], ["H", "2e", 0.2068, 0.25, 0.966], ["H", "2e", 0.44, 0.25, 0.176], ["Si", "2e", 0.6545, 0.25, 0.4941], ["Si", "2e", 0.7065, 0.25, 0.8067], ["Si", "2e", 0.8072, 0.25, 0.1917], ["O", "2e", 0.0627, 0.25, 0.631], ["O", "2e", 0.0879, 0.25, 0.9272], ["O", "2e", 0.4152, 0.25, 0.0706], ["O", "2e", 0.4888, 0.25, 0.3565], ["O", "2e", 0.5714, 0.25, 0.8935], ["O", "2e", 0.5893, 0.25, 0.6366], ["O", "2e", 0.9141, 0.25, 0.0807], ["O", "2e", 0.9487, 0.25, 0.3515], ["O", "4f", 0.1858, 0.5177, 0.1668], ["O", "4f", 0.2399, 0.5132, 0.4995], ["O", "4f", 0.3093, 0.5246, 0.837]]}}, "measured": ["The calculation began from the structure of COD 9013690 (Nagashima et al., American Mineralogist, 2009, doi:10.2138/am.2009.3223)."], "notes_on_the_results": {"notes": ["Relaxed Mn₂Al₃Si₃O₁₁(OH)₃: space group P2_1/m, 50 atoms in the primitive cell, 9.45 Å³ per atom, 3.53 g/cm³", "Neighbours: Mn1 has 6 O (5 at 2.10 to 2.34 and 1 at 2.77 Å) [MnO₆ octahedron, uneven bonds, angles 66 to 105°; 3 more O at 3.11 to 3.19 Å]. Mn2 has 7 O at 2.19 to 2.52 Å. Al1 and Al2 have 6 O at 1.86 to 2.02 Å [AlO₆ octahedron, angles 82 to 98°]. Al3 has 6 O (2 at 1.89, 2 at 1.95 and 2 at 2.00 Å) [AlO₆ octahedron, angles 81 to 99°]. H1 and H2 have 1 O at 0.99 to 1.00 Å, and face 1 O at 1.75 to 1.81 Å (O–H···O 169 to 174°). H3 has 1 O at 1.01 Å, and faces 1 O at 1.62 Å (O–H···O 176°). Si1, Si2 and Si3 have 4 O at 1.60 to 1.69 Å [SiO₄ tetrahedron, angles 103 to 114°]. O1 has 1 H at 1.00 Å, 2 Al at 1.89 Å (Al–O–Al 101°) and 1 Mn at 2.27 Å. O2 and O3 have 1 H at 0.99 to 1.01 Å and 2 Al at 1.86 to 1.91 Å (Al–O–Al 100 to 103°). O4 has 1 Si at 1.60 Å and 1 Mn at 2.10 Å (Si–O–Mn 133°). O5 has 1 Si at 1.67 Å, 2 Al at 2.02 Å and 1 Mn at 2.34 Å. O6 has 2 Si at 1.67 and 1.68 Å (127° apart) and 1 Mn at 2.52 Å. O7 has 1 Si at 1.65 Å and 2 Al at 1.94 Å. O8 has 1 Si at 1.69 Å, 2 Al at 1.95 Å and 1 Mn at 2.77 Å. O9 and O11 have 1 Si at 1.62 to 1.63 Å, 1 Al at 1.89 to 1.92 Å (Si–O–Al 118 to 121°) and 1 Mn at 2.14 to 2.19 Å. O10 has 1 Si at 1.68 Å, 1 Al at 2.00 Å (Si–O–Al 127°) and 2 Mn at 2.34 and 2.35 Å. The shortest Al–Al distance is 2.91 Å, Si–Si 3.00 Å, Al–Si 3.02 Å, Mn–Si 3.09 Å, Mn–Al 3.24 Å and Mn–Mn 3.38 Å.", "Formation energy: −2.674 eV per atom, from Mn's fitted energy, fcc Al (space group Fm-3m), H₂ molecules, Si (space group Fd-3m) and O₂'s fitted energy.", "Magnetism: antiferromagnetic, with no net moment. Spins are opposed in all of the Mn1–Mn2 pairs at 3.38 Å and in none at 4.72 Å. The spins form alternating (001) layers, 3.4 to 5.9 Å apart. The moments within atomic spheres, whose radii are about 0.4 of each atom's shortest bond and so grow with it, are Mn1 ±4.19, Mn2 ±4.29 μB.", "No state is clearly lower than this one, of those found from 23 collinear starts. On the structure relaxed from parallel spins, rougher runs with fewer k-points give the states these energies in meV per Mn, by the share of pairs that are opposed: all of Mn1–Mn2 at 3.38 Å, half at 4.72 Å, half at 5.85 Å, half of Mn2–Mn2 at 6.51 Å and all of Mn1–Mn2 at 6.53 Å, −4.8; all of Mn1–Mn2 at 3.38 Å, half at 4.72 Å, half at 5.85 Å, half of Mn2–Mn2 at 6.51 Å and none of Mn1–Mn2 at 6.53 Å, −4.8; this order (all of Mn1–Mn2 at 3.38 Å, none at 4.72 Å, none at 5.85 Å, all of Mn2–Mn2 at 6.51 Å and all of Mn1–Mn2 at 6.53 Å), −4.2; parallel, 0. With the full k-points, and relaxed only where that promised a gain, this state lies 4.2 meV per Mn below parallel spins. Relaxing this order promised next to no gain, so its structure is the one to which the parallel start relaxed. The list leaves out further states, from −4.1 up.", "Occupations of the d shells' natural orbitals, out of 1 for each spin, with U = 3.9 eV on Mn: Mn1, majority 1.00 × 3, 0.99 × 2 and minority 0.08, 0.07, 0.03, 0.02 × 2; Mn2, majority 1.00 × 5 and minority 0.07, 0.06, 0.04, 0.02 × 2.", "Band gap (PBE+U): 3.89 eV, direct, at Γ. The valence bands are as high at the zone-boundary point k = (0.5, 0, 0), to within 0.01 eV. Here k is in the reciprocal axes of the conventional cell."]}, "run_times": {"this_calculation": ["The learned potential PET-OMat, first guess at the structure, which DFT may not use (50 atoms): 17 s on 4 vCPUs (AMD EPYC).", "PBE+U single point, 28 runs (spin-polarised): from 6 s (50 atoms, 18 k-points, light settings) to 71 s (100 atoms, 48 k-points) on 16 vCPUs, summing to 11 min.", "PBE+U single point, 3 runs (50 atoms, 16 k-points, spin-polarised, light settings): 46 to 60 s each on 4 vCPUs (Intel Xeon), summing to 2.6 min.", "PBE+U relaxation (50 atoms, 24 k-points, spin-polarised, 7 steps): 54 s on 16 vCPUs (Intel Xeon).", "PBE+U single point with band energies, 2 runs (50 atoms, 96 k-points, spin-polarised): 87 s (bands at 61 k-points) and 2.2 min (bands at 20 k-points) on 16 vCPUs.", "Together these used 4.3 vCPU-hours."]}}